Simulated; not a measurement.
{"property": "XPS core-level shifts at a defect", "host": "zinc-blende GaAs", "formula": "GaAs", "space_group": "F-43m", "defect": "As on a site of Ga next to Se on a site of As", "symbol": "As_Ga–Se_As(+1)", "charge": 1, "series": ["Core-level shifts of Se in zinc-blende GaAs", "Core-level shifts of the host's atoms around a guest on a site of As next to As on a site of Ga in zinc-blende GaAs"], "method": "Every value is calculated by DFT, and not measured, in the plane-wave PAW program VASP 6.6.1. The cell has 216 sites, on a lattice from r²SCAN in our DFT code, with one mean-value k-point, a cutoff of 410 eV, a finer grid for the density than usual and the PAW files As_GW, Ga_GW and Se_GW. The Ga that gets a hole has Ga_d_GW instead, whose d shell is in the valence, both with the hole and without, but not in the relaxation or the table of atoms. The start is the lowest state of this charge in an earlier search of many sites, shapes and spins, in r²SCAN and HSE06. Its relaxation is in the meta-GGA r²SCAN, as a closed shell. That state's bonds, charges and core levels are used to choose at most three atoms, within 5.5 Å of the defect. On that structure, r²SCAN, the screened hybrid HSE06 and the GGA PBEsol give each one's binding energy as the difference of two total energies (ΔSCF), without and with a whole core hole. Its electron leaves the cell, the valence electrons relax, and the atoms and the other core electrons are held. The hole has no spin, and there is no spin–orbit coupling. Such an energy holds a constant of the PAW file, so only its shift is given, from a reference in the same supercell. Our own code aligns each cell with the perfect one by its far atoms' core levels, and takes out the potential of a charged defect's images, as Kumagai and Oba's point charges (Phys. Rev. B 89, 195205) in the crystal's calculated static permittivity. Bader charges are from critic2, with the smooth valence density summed in the whole density's basins, so they can differ from all-electron ones. The warm-ups start from neutral atoms' density, which in a charged cell draws a harmless warning from VASP's mixer (BRMIX).", "definitions": "A positive shift is to a higher binding energy. It's that between two peaks of one sample, with one Fermi level, in the limit of few defects. A defect that moves the Fermi level also moves all the peaks together, which isn't counted. A charged defect's own potential is counted, with no screening by free carriers or by a nearby defect of the other sign. The initial-state part is from the Kohn–Sham core level in the ground state, and the screening part is the rest, which is negative where the electrons screen the hole better than at the reference. The final state is the one that an SCF with a closed shell reached, and there are no satellites, widths or intensities. Few atoms lie beside a dilute defect, so a shift doesn't show that its peak could be seen. A small v is a vacancy.", "lab_check": "This method missed its lab check, whose mark was a mean miss of 25%. On 36 shifts of a host's atom with one or two known bonds changed, r²SCAN's mean miss was 0.63 eV, or 56% of the measured shifts' mean size (59% in HSE06 and 52% in PBEsol). Of the 34 that were measured at 0.3 eV or more, it gave 33 the right sign and 1 almost no shift, but it gave the smaller shift of Si–H in silicon the wrong sign. All are lines of O, C, Si, Ge or As, so no metal's line was checked, and none was measured at a lone defect in a bulk crystal. They are of the same bond at a surface, at an interface or in a film, where its strain, screening and charge differ. Our shift was too large in 13 of the 14 where our defect was charged (mostly O–H), and too small in 15 of the 22 where it was neutral. On 6 shifts between two forms of a guest, mostly in heavily doped or implanted samples, r²SCAN's mean miss was 2.55 eV (89%), with every sign right. Most of that miss is from two shifts in SiO₂ between forms of opposite charge, which it made about 2.5 times too large.", "known_error": "In our tests in r²SCAN, a cell about twice as large moved 35 shifts at 16 charged defects by a mean 0.02 eV (1.5% of their mean size) and at most 0.08, and 12 shifts at 6 neutral ones by a mean 0.04 eV (6%) and at most 0.15, at a deep defect in silicon. A cutoff of 600 eV with harder PAW files for the light elements moved 20 shifts by a mean 0.01 eV (0.7%). Like atoms' core levels in the perfect cells differ by up to 0.04 eV, and mostly by under 0.01, so a shift of under 0.1 eV means little. Searching 61 defects again, with three times the random moves, found a lower state at 7 of their 183 stable charges (4%).", "notes": ["With one k-point, atoms that should be alike beside a deep defect in silicon can differ in their places and shifts, and the most shifted of them is the one given. This host's narrow gap probably gives it the same error.", "This PAW file for As freezes the shallow 3d shell that holds the hole, which can put its shifts off, above all beside O or F. "], "lines": [{"line": "Se 3d", "atom": "Se1", "which": "the defect's own Se", "neighbours_in_r²SCAN": "3 Ga at 2.45 to 2.46 Å and 1 As at 3.02 Å", "Bader_charge_in_r²SCAN_e": -0.74, "against": "the line of Se_As(+1) in the same crystal", "shift_eV": {"r²SCAN": -0.86, "HSE06": -0.89, "PBEsol": -0.75}, "agreement_between_methods": "The three methods agree on the sign. They span 0.14 eV, or 17% of their mean size.", "parts_in_r²SCAN_eV": {"initial_state": -0.86, "screening": 0.0}, "alignment_and_images_included_in_r²SCAN_eV": 0.0, "reference_sites_in_r²SCAN": [{"neighbours": "4 Ga at 2.56 Å", "Bader_charge_e": -0.73}]}, {"line": "As 3d", "atom": "As2", "which": "part of the defect itself, on no site of As's own or sharing one", "neighbours_in_r²SCAN": "3 As at 2.49 Å and 1 Se at 3.02 Å", "Bader_charge_in_r²SCAN_e": 0.18, "against": "the line of As in the perfect crystal", "shift_eV": {"r²SCAN": 1.11, "HSE06": 1.16, "PBEsol": 0.98}, "agreement_between_methods": "The three methods agree on the sign. They span 0.18 eV, or 17% of their mean size.", "parts_in_r²SCAN_eV": {"initial_state": 1.18, "screening": -0.07}, "alignment_and_images_included_in_r²SCAN_eV": 0.17, "reference_sites_in_r²SCAN": [{"neighbours": "4 Ga at 2.45 Å", "Bader_charge_e": -0.67}]}, {"line": "Ga 2p", "atom": "Ga5", "which": "the Ga whose bonds the defect changes most, or one of several such, which is on or near a site of its own, 2.5 Å from the nearest part of the defect", "neighbours_in_r²SCAN": "3 As at 2.42 to 2.45 Å and 1 Se at 2.46 Å", "Bader_charge_in_r²SCAN_e": 0.73, "against": "the line of Ga in the perfect crystal", "shift_eV": {"r²SCAN": 0.41, "HSE06": 0.41, "PBEsol": 0.38}, "agreement_between_methods": "The three methods agree on the sign. They span 0.03 eV, or 7% of their mean size.", "parts_in_r²SCAN_eV": {"initial_state": 0.37, "screening": 0.04}, "alignment_and_images_included_in_r²SCAN_eV": 0.17, "reference_sites_in_r²SCAN": [{"neighbours": "4 As at 2.45 Å", "Bader_charge_e": 0.67}]}], "structure_in_r²SCAN": {"shape": "One Se lies 0.55 Å from a 4-fold site of As, with 3 Ga at 2.45 to 2.46 Å and 1 As at 3.02 Å. One As lies on a 4-fold site of Ga, with 3 As at 2.49 Å and 1 Se at 3.02 Å. Those two atoms are 3.02 Å apart.", "largest_force_eV_per_Å": 0.03, "triplet_above_the_closed_shell_at_this_structure_and_k_point_eV": 1.5, "nearest_and_most_shifted_atoms": {"columns": "atom, x, y and z (Å from the defect's middle), Bader charge (e), and initial-state shift (eV; As 3d, Ga 2p and Se 3d) from its own site in the perfect crystal, or for one of the defect's own atoms from its reference. The initial-state shifts of Ga are rough here, with the d shell frozen, which has moved them by up to 0.6 eV, or more than their size", "rows": ["Se1 0.867 0.882 0.867 -0.74 -0.86", "As2 -0.866 -0.881 -0.867 +0.18 +1.18", "Ga3 2.103 2.107 -0.862 +0.73 +0.38", "Ga4 -0.863 2.108 2.103 +0.73 +0.38", "Ga5 2.098 -0.858 2.097 +0.73 +0.40", "As6 0.474 -2.359 -2.361 -0.50 +0.60", "As7 -2.360 -2.359 0.474 -0.50 +0.60", "As8 -2.348 0.473 -2.348 -0.51 +0.61", "As9 0.587 3.472 3.471 -0.65 +0.16", "As10 3.472 3.472 0.587 -0.65 +0.16", "As11 3.470 0.584 3.470 -0.65 +0.16", "Ga12 1.938 -3.692 -0.854 +0.67 +0.33", "Ga13 -0.853 -3.692 1.938 +0.67 +0.33", "Ga14 -3.691 -0.852 1.936 +0.67 +0.33", "Ga15 1.936 -0.852 -3.691 +0.67 +0.33", "Ga16 -0.849 1.937 -3.688 +0.67 +0.33"]}, "references": {"Se_As(+1)": "One Se lies on a 4-fold site of As, with 4 Ga at 2.56 Å."}, "primitive_cell_Å": ["2.8340 -2.8341 0.0000", "-2.8340 0.0000 -2.8340", "2.8340 2.8341 0.0000"], "supercell_matrix": [[3, 6, 3], [3, 0, 3], [3, 0, -3]], "nearest_image_Å": 17}, "run_times": ["r²SCAN relaxation in VASP, with core levels and a triplet's single point, 2 runs (216 atoms): 892 to 1,784 s each on 16 vCPUs (AMD EPYC, Intel Xeon).", "r²SCAN relaxation of the perfect cell in VASP, with core levels (216 atoms): 655 s on 16 vCPUs (AMD EPYC).", "r²SCAN single point in VASP, and its Bader charges in critic2, 3 runs (216 atoms): 840 to 976 s each on 16 vCPUs (AMD EPYC, Intel Xeon).", "r²SCAN single points without a core hole and with each, in VASP, from a semilocal warm-up, 5 runs (216 atoms): 730 to 1,776 s each on 16 vCPUs (AMD EPYC, Intel Xeon).", "HSE06 single point without a core hole, in VASP, from a semilocal warm-up, 5 runs (216 atoms): 1,531 to 2,547 s each on 16 vCPUs (AMD EPYC).", "HSE06 single point with a core hole, in VASP, from a semilocal warm-up, 6 runs (216 atoms): 1,613 to 2,895 s each on 16 vCPUs (AMD EPYC, Intel Xeon).", "PBEsol single points without a core hole and with each, in VASP, from a semilocal warm-up, 5 runs (216 atoms): 476 to 1,265 s each on 16 vCPUs (AMD EPYC, Intel Xeon).", "PBEsol single point without a core hole, in VASP, from a semilocal warm-up (216 atoms): 140 s on 16 vCPUs (Intel Xeon)."]}